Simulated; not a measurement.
{"formula": "Rb2LiVCl6", "space_group": "C2/m", "property": "surface energy and band edges", "of": {"face": "(0 1 0)", "termination": "2 Cl, with Rb2LiVCl2 at 1.69 Å beneath it as cut"}, "method": {"name": "r²SCAN+U (U = 1 eV on V) on a slab, with HSE06 for the band edges that are marked so", "program": "dft", "known_error": "Magnets with a gap are untested, and on ten faces of other crystals ionisation energies were on average 0.8 eV too low in r²SCAN and 0.4 eV off in HSE06, and up to 1.7 and 1.1 too low. No slab in those tests had a U."}, "notes": ["The slab was started in the crystal's magnetic order, and no other was tried at the face.", "The band edges are the crystal's own, and leave out the face's states in the gap.", "The moments are sizes, for each element's outermost atoms, however deep those lie. Each is within a sphere whose radius is about 0.4 of its atom's shortest bond, so a change in that bond at the face changes the value by that alone.", "The cut parts a slightly buckled plane of atoms, and a face that ends in the whole plane can have very different values.", "The cut breaks 19.6 Rb–Cl (3.52 to 3.65 Å) and 2.8 Li–Cl (2.53 Å) bonds per nm², for the two new faces together.", "The slab is bare and stoichiometric. A learned potential (PET-OMat) chose its cut and starting positions, from which r²SCAN+U relaxed it, with its middle held. A reconstruction may have been missed.", "The remaining notes are on the crystal's structure and ground state.", "In our tests on five chlorides and bromides, the gap in r²SCAN with a U was up to 1.5 eV too narrow.", "r²SCAN+U can choose the wrong magnetic order, or give one to a crystal that really has none.", "With a U, an order of the d orbitals can distort a crystal far more than it really does."], "caution": "Some of these results are doubtful; see the notes after them.", "structure": {"cell": {"a": 12.209, "b": 7.045, "c": 12.38, "beta": 109.17}, "sites": [["Rb", "4i", 0.1258, 0, 0.3775], ["Rb", "4i", 0.2916, 0, 0.8728], ["Li", "4i", 0.4132, 0, 0.2381], ["V", "2a", 0, 0, 0], ["V", "2d", 0, 0.5, 0.5], ["Cl", "4i", 0.1986, 0, 0.1208], ["Cl", "4i", 0.382, 0, 0.6219], ["Cl", "8j", 0.042, 0.2407, 0.8826], ["Cl", "8j", 0.1189, 0.2621, 0.6203]], "relaxed_in": "r²SCAN+U (U = 1 eV on V)", "starting_structure": "a calculated one from the Materials Cloud three-dimensional crystals database, as copied in the data set Massive Atomic Diversity", "slab": {"atoms": 100, "thickness_A": 17.6, "surface_cell": {"a": 12.21, "b": 12.38, "gamma": 109.2}}}, "values": {"surface_energy_J_per_m2": 0.19, "ionisation_energy_eV": 6.69, "electron_affinity_eV": 5.29, "ionisation_energy_hse06_eV": 7.56, "electron_affinity_hse06_eV": 4.71, "gap_at_face_eV": 1.22, "filled_surface_states_above_valence_top_eV": 0.19, "tensile_surface_stress_averaged_over_directions_N_per_m": 0.0, "outer_atoms_move_out_from_slab_middle_A": {"Cl": -0.14}, "moment_within_spheres_of_topmost_atoms_μB": {"V": 1.73}, "their_moment_within_spheres_in_the_crystal_μB": {"V": 1.75}}, "ground_state": {"method": "r²SCAN+U", "program": "dft", "energy_above_hull_meV_per_atom": 0, "magnetic_order": "ferromagnetic", "kind_of_order_is_decided_in_this_method": false}, "notes_on_the_results": {"notes": ["In HSE06 the crystal and the slab may have their open shells in different states, so its band edges are less sure.", "In the slab's middle, the orbitals that have a U started from the crystal's own filling. Near its faces they went on from a thinner slab's, which had started from that too. The free atoms were slightly shaken. Some or all of the outer V ions ended in another filling than the crystal's. The outer ions' other fillings weren't searched, and one may lie lower.", "The remaining notes are on the crystal's structure and ground state.", "The crystal's structure is within 0.1 Å of space group R-3m.", "The crystal's relaxation began in space group R-3m with 20 atoms in the primitive cell, and didn't keep that symmetry.", "The magnetic order is undecided, since the lowest states are too close to rank with confidence. The spins lie 7.0 Å or more apart and hardly couple, so they would be paramagnetic at all but the lowest temperatures.", "The gap depends on the order: in r²SCAN+U and on the same k-points, another state, with opposed spins and no net moment, has a gap that is 0.10 eV wider."]}, "run_times": {"this_property": ["The learned potential PET-OMat, first guess at the structure, which DFT may not use (20 atoms): 16 s on 4 vCPUs (Intel Xeon).", "The learned potential PET-OMat, screening and relaxations of candidate slabs, 4 runs: from 52 s (at most 96 atoms, 1 face) to 5.3 min (at most 96 atoms, 14 faces) on 16 vCPUs (AMD EPYC), summing to 12 min.", "r²SCAN+U relaxation in a fixed cell, 9 runs (spin-polarised): from 32 s (20 atoms, 28 k-points, 5 steps) to 4.8 min (100 atoms, 4 k-points, cell with vacuum, 5 steps) on 16 vCPUs (AMD EPYC), summing to 21 min.", "r²SCAN+U single point, 12 runs (spin-polarised): from 11 s (20 atoms, 28 k-points) to 2.4 min (100 atoms, 4 k-points, cell with vacuum) on 16 vCPUs (AMD EPYC), summing to 11 min.", "r²SCAN+U single point with band energies, 3 runs (spin-polarised, cell with vacuum): from 2.5 min (60 atoms, 6 k-points, bands at 17 k-points) to 6.5 min (100 atoms, 4 k-points, bands at 14 k-points) on 16 vCPUs (AMD EPYC), summing to 15 min.", "r²SCAN+U single point with band energies (20 atoms, 15 k-points, bands at 1 k-point, spin-polarised): 17 s on 4 vCPUs (AMD EPYC).", "HSE06 single point with band energies (20 atoms, 15 k-points, bands at 4 k-points, spin-polarised): 85 s on 16 vCPUs (AMD EPYC).", "HSE06 single point, 3 runs (spin-polarised, cell with vacuum): from 18 min (40 atoms, 2 k-points) to 53 min (60 atoms, 1 k-point) on 16 vCPUs (AMD EPYC), summing to 2.1 h.", "HSE06 single point, with its SCF unconverged (60 atoms, 1 k-point, spin-polarised, cell with vacuum): 2.9 min on 16 vCPUs (AMD EPYC).", "Together these used 50 vCPU-hours.", "These runs were for 3 cuts of its faces together."]}}